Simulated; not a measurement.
{"fragment": "Ti(N(CH3)2)(NH3)Cp", "formula": "TiC7H14N2", "abbreviations": {"Cp": "cyclopentadienyl, C5H5"}, "face": "TiN(100)", "about": "Part of a network of reactions for the thermal atomic layer deposition of TiN on itself. The slab was cut from the crystal at rev-vdW-DF2's lattice (a = 4.230 Å), and is 6.4 Å thick, with its lowest 50% of atoms held and N and Ti outermost. In rev-vdW-DF2 it had the lowest surface energy of 6 endings with the film's own formula, of 6 low-index faces that aren't polar, each in its smallest cell. In rev-vdW-DF2's tests of this slab with Cl, CO and an adatom, a finer k-mesh than the energies' moved an energy of adsorption by up to 0.03 eV (1.4%), a wider cell (where the site was the same) by 0.010 eV (0.5%), and more held layers by 0.12 eV (6.2%), where the percentages are of those energies' mean size. Its low work function can bring the program's warning of density in the vacuum, but 7.5 Å more vacuum moved the energies of NH₃, NH₂ and Br by under 0.001 eV (0.1% of their binding). Vibrations are taken on a rigid slab, so by the reduced mass the stretch of a bond to one of its N, other than H's, can be a quarter or more too low.", "method": "Plane-wave PAW DFT. rev-vdW-DF2 made the structures and vibrations, from starts that learned potentials proposed, and r²SCAN+rVV10, optB88-vdW and RPBE are single points on those structures. optB88-vdW is close kin to rev-vdW-DF2, so their agreement shows little, and RPBE has no dispersion, so it binds large fragments too weakly. A star marks what is adsorbed. Each fragment is alone in its cell on a clean face, where a film that grows is crowded and rough. Energies are electronic, with no zero-point energy unless they say so. The slab is Ti60N60, with its lowest 60 atoms held, in a cell of 1.34 nm² by 25 Å, with a dipole correction. Its k-mesh is 2×2 shifted for structures and 2×2 shifted for energies, which are extrapolated from a Gaussian smearing of 0.2 eV. Each energy had a search for lower electronic states. rev-vdW-DF2's also tested for a magnet, and the other methods have spin only where it found one. Free molecules and solids were relaxed in rev-vdW-DF2 too, in cells and meshes of their own, and each method has one cutoff for them and the slab. Atoms count as bonded within 1.22 times the sum of their covalent radii plus 0.1 Å, and hollows of different stacking aren't told apart. Wavenumbers are with the slab held still, so by the reduced mass the stretch of a bond to one of its atoms is too low, by up to about half where that atom is much the lighter.", "search": "The learned potential PET-MAD relaxed 112 starts, which were made by docking it at random sites. It then tried 96 changes to the lowest. Another learned potential relaxed 144 more starts. DFT relaxed 4 of the proposed structures.", "known_errors": ["Against 9 binding energies of H, O and small molecules on Ru, Rh and Ir, derived from measurements, the mean absolute error was 0.33 eV (29% of the mean size) in rev-vdW-DF2, 0.49 (43%) in r²SCAN+rVV10, 0.33 (29%) in optB88-vdW and 0.29 (25%) in RPBE. In rev-vdW-DF2, all of them were too strong. RPBE's error is mostly that of NH₃ and two alkanes, which it binds too weakly or not at all. In rev-vdW-DF2, 7 differences between them of over 0.2 eV (0.61 on average) were 25% off, and 100% had the right sign. So rev-vdW-DF2 missed our pass mark (0.2 eV and 25%, with differences under 50% off and 85% right in sign). Trends between faces are barely tested. No measured case had a halogen, a precursor or a large ligand, or was on Mo or a compound.", "In all 26 whole reactions that were checked against tabulated enthalpies (of metal halides, carbonyls and RuO₄), all four methods put the way from the gaseous precursor to the film too far uphill, by a mean 1.6 to 1.9 eV a molecule (47% to 57% of the mean size). Their spread doesn't show this error, and how it's shared among the steps is unknown.", "A random 75 early fragments were searched again, about three times as hard and from another seed. In rev-vdW-DF2 that found a state over 0.1 eV lower (3% of a mean formation energy) in 6 of them, by at most 0.8 eV. The larger ones among them had had about 50 to 65 starts on PET-MAD, where later ones have 112."], "first_starts_that_became_something_else_on_PET-MAD": {"TiH(cyclo[CCHCHCHCH])(N(CH3)2)(NH3)*": 1}, "formation_energy_eV": {"reaction": "Ti(solid) + 7 CH4(g) + 2 NH3(g) → Ti(N(CH3)2)(NH3)(Cp)* + 10 H2(g)", "rev-vdW-DF2": 4.46, "r²SCAN+rVV10": 4.93, "optB88-vdW": 4.15, "RPBE": 7.89, "range": "3.74 eV, 70% of their mean size (0.78 eV without RPBE)", "signs": "agree"}, "in_rev-vdW-DF2": {"bonded": "Ti to 1 N and 4 Ti; N to 1 Ti (×2)", "bonds_to_the_slab_Å": {"Ti1–N(s)": [2.03], "Ti1–Ti(s)": [2.92, 3.0, 3.16, 3.16], "N6–Ti(s)": [2.22], "N21–Ti(s)": [2.6]}, "own_bonds_Å": {"Ti1–N6": 2.14, "C2–N6": 1.47, "N6–C7": 1.46, "Ti1–C11": 2.4, "Ti1–C13": 2.39, "C11–C13": 1.42, "Ti1–C15": 2.37, "C13–C15": 1.42, "Ti1–C17": 2.37, "C15–C17": 1.43, "Ti1–C19": 2.38, "C11–C19": 1.42, "C17–C19": 1.42, "Ti1–N21": 2.34}, "bader_charge_e": 0.19, "bader_charges_e": {"Ti1": 1.51, "C2": 0.31, "N6": -1.15, "C7": 0.3, "C11": -0.16, "C13": -0.15, "C15": -0.2, "C17": -0.19, "C19": -0.13, "N21": -1.14}, "work_function_eV": {"clean": 3.18, "with_it": 2.68}, "d_band_centre_of_the_bonded_atoms_when_clean_eV": 0.79, "moment_of_the_cell_μB": 0.72, "largest_move_of_a_slab_atom_Å": 0.16, "wavenumbers_cm-1": "43 73 80 85 105 131 143 146 175 195 209 243 251 264 267 308 324 343 351 365 424 499 524 589 593 613 750 763 786 814 821 869 873 911 974 991 1017 1034 1045 1059 1098 1106 1108 1196 1229 1245 1343 1353 1360 1387 1407 1409 1419 1432 1448 1461 1560 1577 2804 2818 2843 2867 3008 3019 3064 3083 3106 3110 3123 3157 3345 3421", "structure_Å": "Ti1 0.00 0.00 2.08; C2 1.75 -2.49 2.79; H3 1.76 -2.47 3.90; H4 0.86 -3.03 2.45; H5 2.65 -3.07 2.48; N6 1.80 -1.14 2.23; C7 2.99 -0.50 2.80; H8 2.91 -0.40 3.91; H9 3.90 -1.11 2.61; H10 3.16 0.49 2.37; C11 -0.61 0.04 4.40; H12 0.13 0.25 5.18; C13 -1.42 0.99 3.73; H14 -1.45 2.06 3.91; C15 -2.24 0.30 2.80; H16 -3.05 0.75 2.21; C17 -1.93 -1.10 2.89; H18 -2.45 -1.91 2.38; C19 -0.93 -1.25 3.89; H20 -0.49 -2.19 4.20; N21 1.10 2.02 2.47; H22 0.36 2.66 2.77; H23 1.65 1.76 3.30; H24 1.74 2.61 1.89; Ti(s) -2.00 1.08 -0.11; Ti(s) 0.97 1.80 -0.12; Ti(s) -1.25 -1.91 -0.11; Ti(s) 1.71 -1.14 0.01; N(s) -0.14 -0.04 0.06"}, "run_times": ["a search for a fragment's poses with the learned potential PET-MAD (144 atoms): 1,843 s on 16 vCPUs (Intel Xeon).", "relaxations with a learned potential, and not DFT (144 atoms): 34 s on one shared H100.", "rev-vdW-DF2 relaxation of a slab, 5 runs (120 to 144 atoms): 53 to 1,965 s each on 16 vCPUs (AMD EPYC, Intel Xeon).", "rev-vdW-DF2 single point on a slab, with a search for lower electronic states, 3 runs (120 to 144 atoms): 85 to 949 s each on 16 vCPUs (AMD EPYC, Intel Xeon).", "r²SCAN+rVV10 single point on a slab, with a search for lower electronic states, 2 runs (120 to 144 atoms): 297 to 499 s each on 16 vCPUs (AMD EPYC, Intel Xeon).", "optB88-vdW single point on a slab, with a search for lower electronic states, 2 runs (120 to 144 atoms): 63 to 367 s each on 16 vCPUs (AMD EPYC).", "RPBE single point on a slab, with a search for lower electronic states, 2 runs (120 to 144 atoms): 45 to 467 s each on 16 vCPUs (Intel Xeon).", "rev-vdW-DF2 force constants of an adsorbate by finite differences in the DFT code, 4 runs (144 atoms): 1,356 to 8,368 s each on 16 vCPUs (AMD EPYC, Intel Xeon)."]}